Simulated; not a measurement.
{"formula": "PdGe0.5Si0.5", "space_group": "Pnma", "property": "random alloy", "of": {"alloy": "PdGe1-xSix", "x": 0.5}, "method": {"name": "r²SCAN on a special quasirandom cell of 64 atoms, at 0 K and without the entropy of mixing", "program": "The DFT code, and icet 4.0 for the arrangement", "known_error": "We have no test on such alloys, and in our tests on eight alloys of two metals, the mixing energy missed the measured or fitted one by 17 meV per atom on average, and by 48 in Cu–Au."}, "notes": ["Neither end member was found to have moments, and the cell was calculated without spin.", "The distances are means over each shared site's 8 nearest atoms.", "The formation energy is relative to fcc Pd (ferromagnetic in r²SCAN, unlike the real metal; the moments lower that metal by about 10 meV per Pd atom), diamond Si and diamond Ge."], "caution": "Some of these results are doubtful; see the notes after them.", "values": {"mixing_energy_meV_per_atom": 4.7, "interaction_parameter_eV_per_shared_site": 0.038, "formation_energy_eV_per_atom": -0.46, "density_g_per_cm3": 8.42, "volume_Å3_per_atom": 15.45, "volume_above_vegards_law_percent": 0.1, "mean_nearest_neighbour_distances_Å": {"Pd–Ge": 2.58, "Pd–Si": 2.52, "Ge–Ge": 2.88, "Ge–Si": 2.87, "Si–Si": 2.84}}, "structure": {"cell": {"a": 5.69, "b": 3.495, "c": 6.216}, "sites": [["Pd", "4c", 0.003, 0.25, 0.1918], [{"Ge": 0.5, "Si": 0.5}, "4c", 0.1819, 0.25, 0.5747]], "relaxed_in": "r²SCAN", "starting_structure": "one between the relaxed PdGe and PdSi, both begun in the structure of PdGe, which is a measured one from the Crystallography Open Database"}, "ground_state": {"method": "r²SCAN", "program": "dft", "energy_above_hull_meV_per_atom": 53}, "notes_on_the_results": {"notes": ["Among measured and predicted phases the hull is of Pd2Si (P-62m) and Ge, and lies 48 meV per atom below the end members in this structure, from which the mixing energy is taken.", "The mixing energy takes the end members on the cell's own k-points, and would be 5.6 meV per atom with them on their usual meshes. In our tests on small cells of metals, the k-points left errors of up to 4 meV per atom in the mixing energy.", "The structure is the supercell's average, in PdGe's symmetry, and the atoms lie up to 0.13 Å from its sites. A learned potential took the relaxation's first steps, and DFT finished it.", "Another structure of this formula, one from OQMD in space group P2_1/m, lies 4 meV per atom below the crystal, which counts as a tie, and has nearly the same volume."]}, "run_times": {"this_property": ["r²SCAN single point, 5 runs (8 atoms): from 9 s (72 k-points, spin-polarised) to 37 s (672 k-points) on 4 vCPUs, summing to 1.9 min.", "r²SCAN relaxation, 2 runs (8 atoms, 5 steps): 9 s (320 k-points) and 11 s (672 k-points) on 16 vCPUs (AMD EPYC).", "r²SCAN single point with band energies (8 atoms, 320 k-points, bands at 292 k-points): 12 s on 16 vCPUs (Intel Xeon).", "The learned potential PET-MAD, first guess at the structure, which DFT may not use (8 atoms): 17 s on 4 vCPUs (AMD EPYC).", "r²SCAN single point, 7 runs (8 atoms): from 8 s (280 k-points, light settings) to 60 s (960 k-points) on 4 vCPUs (Intel Xeon), summing to 2.9 min.", "r²SCAN single point (64 atoms, 120 k-points): 2.4 min on 16 vCPUs (AMD EPYC).", "r²SCAN relaxation, 2 runs: 4 s (8 atoms, 320 k-points, 6 steps) and 2.8 min (64 atoms, 48 k-points, 4 steps) on 16 vCPUs.", "r²SCAN single point with band energies (8 atoms, 400 k-points, bands at 315 k-points): 4 s on 16 vCPUs (AMD EPYC).", "The learned potential PET-MAD, relaxations of the shaken end members, with the choice of their supercell (64 atoms): 35 s on 4 vCPUs (AMD EPYC).", "icet and the learned potential PET-MAD, search for a special quasirandom structure, and its relaxation to start DFT from (64 atoms): 43 s on 4 vCPUs (AMD EPYC).", "Together these used 2.0 vCPU-hours.", "Its runs, timed or not, include those on its pure end members."]}}